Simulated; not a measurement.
{"formula": "CaAg6Ga4", "space_group": "P-6m2", "property": "relaxed structure and formation energy", "method": {"name": "r²SCAN", "program": "dft", "known_error": "On alloys and other crystals with few anions or none in our tests, it missed measured formation enthalpies by 0.05 eV per atom and volumes by 1.5% on average. Its competing phases and elements may have used any of our builds. Put on one zero, their energies agreed within 0.13 meV per atom in nine of ten, but about one magnetic run in fifty ended in another state."}, "notes": ["A learned potential took the relaxation's first steps, and DFT finished it. No distortion of lower symmetry was looked for, except any that an order of spins or orbitals brings, so the crystal may be unstable against one.", "The hull is built from a list of measured and predicted phases of these elements, in the same method. Most of those were relaxed by a learned potential and then loosely by DFT, which in a few left the potential's cell as it was.", "In our tests the cohesive energies of 22 transition metals missed by 0.4 eV per atom on average, and a compound carries its elements' errors in proportion.", "The states at the Fermi level are averaged over about 0.1 eV.", "A label such as Ag1 counts that element's sites, in the structure's order.", "The formation energy is relative to fcc Ca, fcc Ag and α-Ga.", "Our list of phases has no other structure of this formula, so none was compared."], "structure": {"cell": {"a": 7.422, "c": 4.309}, "sites": [["Ca", "1a", 0, 0, 0], ["Ag", "3j", 0.5366, 0.4634, 0], ["Ag", "3k", 0.203, 0.797, 0.5], ["Ga", "1c", "1/3", "2/3", 0], ["Ga", "3k", 0.7998, 0.2002, 0.5]], "relaxed_in": "r²SCAN", "before_relaxation": {"source": "a calculated one from the Alexandria database", "space_group": "P-6m2", "cell": {"a": 7.566, "c": 4.279}, "sites": [["Ca", "1a", 0, 0, 0], ["Ag", "3j", 0.5372, 0.4628, 0], ["Ag", "3k", 0.2029, 0.7971, 0.5], ["Ga", "1c", "1/3", "2/3", 0], ["Ga", "3k", 0.8041, 0.1959, 0.5]]}}, "values": {"formation_energy_eV_per_atom": -0.125, "energy_above_hull_meV_per_atom": 67, "cohesive_energy_eV_per_atom": 2.91, "band_gap_eV": 0.0, "states_at_fermi_level_per_eV_per_atom": 0.36, "unenhanced_sommerfeld_coefficient_mJ_per_K2_per_mol_of_atoms": 0.84, "density_g_per_cm3": 7.81, "volume_Å3_per_atom": 18.69, "magnetic_order": "none", "dimensions_of_bonding": 3, "is_polar": false, "nearest_neighbours_Å": {"Ag–Ga": 2.59, "Ca–Ga": 3.36}, "neighbours": {"Ca": "6 Ga at 3.36 Å and 12 Ag (6 at 3.38 and 6 at 3.74 Å)", "Ag1": "5 Ga (1 at 2.61 and 4 at 2.74 Å), 6 Ag (2 at 2.90 and 4 at 3.15 Å) and 2 Ca at 3.74 Å", "Ag2": "4 Ga (2 at 2.59 and 2 at 2.73 Å), 6 Ag (2 at 2.90 and 4 at 3.15 Å) and 2 Ca at 3.38 Å [distorted cuboctahedron]", "Ga1": "9 Ag (3 at 2.61 and 6 at 2.73 Å)", "Ga2": "6 Ag (2 at 2.59 and 4 at 2.74 Å), 2 Ga at 2.96 Å and 2 Ca at 3.36 Å"}, "lowest_mixture_of_other_formulas": [{"formula": "Ag", "share_of_atoms": 0.545}, {"formula": "CaGa4", "space_group": "I4/mmm", "share_of_atoms": 0.455, "formation_energy_eV_per_atom": -0.422, "structure_is_from": "the Materials Project"}], "energy_above_that_mixture_meV_per_atom": 67}, "notes_on_the_results": {"notes": ["No lower state came from starting with parallel spins."]}, "run_times": {"relaxation_and_ground_state": ["The learned potential PET-MAD, first guess at the structure, which DFT may not use (11 atoms): 13 s on 4 vCPUs (AMD EPYC).", "r²SCAN single point, 5 runs (11 atoms): from 23 s (200 k-points, light settings) to 59 s (588 k-points) on 4 vCPUs (Intel Xeon), summing to 3.3 min.", "r²SCAN relaxation, 2 runs (11 atoms, 4 steps): 9 s (225 k-points) and 12 s (588 k-points) on 16 vCPUs (AMD EPYC).", "r²SCAN single point with band energies (11 atoms, 243 k-points, bands at 116 k-points): 12 s on 16 vCPUs (AMD EPYC).", "Together these used 23 vCPU-minutes."]}}